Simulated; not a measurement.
{"series": "Core levels after adsorption of C4F6 on monoclinic HfO₂(-111)", "what_changes": "how the surface is ended", "about": "These values are gathered from the members' own records, and the series may have further members that aren't given here. A pair of members is compared in the methods that have both. The methods disagree on it if two put it in opposite orders, each by more than any stated margin, and it's otherwise too close to tell if one is within that margin. Signs are counted likewise. A percentage is null where the mean size is within the margin. Agreement between methods doesn't show that they're right.", "quantities": [{"quantity": "F 1s binding energy from the clean face's vacuum level, in eV", "methods_and_checks": ["Plane-wave PAW DFT in VASP 6.6.1, as the difference of total energies with and without a core hole, corrected on a surface for the hole's periodic images. Each functional takes the same structure, which r²SCAN+rVV10 in our DFT code relaxed, mostly from a learned potential's proposal. Each element's binding energies are tied to one measured line, so the functionals' agreement on their size shows little, and it's their changes between members that test them. The runs have a frozen core, and on our test molecules r²SCAN's 2p shifts of Al, Si, P and S were on average 6 to 7% larger than all-electron PySCF's, by up to 0.6 eV, and some metals' were off by as large a share or more. A small shift whose initial- and final-state parts nearly cancel can be off by a larger one. A member with unlike atoms of an element gives the sort that its note names. Unless the quantity names an element, that atom can be of another element from one member to the next, as the one that binds comes first. Outside metals each face has its own zero, its vacuum level, so a change of binding energy between faces includes that of their potentials, and spectra wouldn't show it as it stands. Members can differ in their site and coverage, and their own records have the known errors."], "members": [{"member": "bare monoclinic HfO₂(-111)", "note": "1s of F in C4F6, bonded to C, and to Hf of the surface; its sort is unchecked against measurements", "r²SCAN": 691.69, "HSE06": 691.65, "PBEsol": 691.68}, {"member": "fluorinated monoclinic HfO₂(-111), with 18.3 F per nm²", "note": "1s of F in C4F6, bonded to C, and to Hf of the surface; its sort is unchecked against measurements", "r²SCAN": 693.47, "HSE06": 693.55, "PBEsol": 693.35}, {"member": "hydroxylated monoclinic HfO₂(-111), with 2.3 terminal OH and 2.3 bridging OH per nm²", "note": "1s of F in C4F6, bonded to C, and to Hf of the surface; its sort is unchecked against measurements", "r²SCAN": 693.54, "HSE06": 693.55, "PBEsol": 693.45}], "agreement": {"margin": 0.1, "all methods": {"on_each_member's_sign": {"agree": 3, "disagree": 0}, "on_each_pair's_order": {"agree": 2, "disagree": 0}}, "HSE06 against r²SCAN": {"on_each_member's_sign": {"agree": 3, "disagree": 0}, "on_each_pair's_order": {"agree": 2, "disagree": 0}, "mean_difference": 0.0167, "mean_absolute_difference_as_percent_of_the_mean_size": 0.0, "mean_absolute_difference_in_changes_between_members_as_percent_of_their_mean_size": 6.5}, "PBEsol against r²SCAN": {"on_each_member's_sign": {"agree": 3, "disagree": 0}, "on_each_pair's_order": {"agree": 2, "disagree": 0}, "mean_difference": -0.0733, "mean_absolute_difference_as_percent_of_the_mean_size": 0.0, "mean_absolute_difference_in_changes_between_members_as_percent_of_their_mean_size": 5.9}}}, {"quantity": "shift from free C4F6's F bonded to C, in eV", "methods_and_checks": ["Plane-wave PAW DFT in VASP 6.6.1, as the difference of total energies with and without a core hole, corrected on a surface for the hole's periodic images. Each functional takes the same structure, which r²SCAN+rVV10 in our DFT code relaxed, mostly from a learned potential's proposal. Each element's binding energies are tied to one measured line, so the functionals' agreement on their size shows little, and it's their changes between members that test them. The runs have a frozen core, and on our test molecules r²SCAN's 2p shifts of Al, Si, P and S were on average 6 to 7% larger than all-electron PySCF's, by up to 0.6 eV, and some metals' were off by as large a share or more. A small shift whose initial- and final-state parts nearly cancel can be off by a larger one. A member with unlike atoms of an element gives the sort that its note names. Unless the quantity names an element, that atom can be of another element from one member to the next, as the one that binds comes first. Outside metals each face has its own zero, its vacuum level, so a change of binding energy between faces includes that of their potentials, and spectra wouldn't show it as it stands. Members can differ in their site and coverage, and their own records have the known errors."], "members": [{"member": "bare monoclinic HfO₂(-111)", "note": "1s of F in C4F6, bonded to C, and to Hf of the surface; counted from free C4F6's F bonded to C (the one at 694.79 eV in r²SCAN, 1.31 Å from its heavy neighbour); its sort is unchecked against measurements", "r²SCAN": -3.1, "HSE06": -3.19, "PBEsol": -3.09}, {"member": "fluorinated monoclinic HfO₂(-111), with 18.3 F per nm²", "note": "1s of F in C4F6, bonded to C, and to Hf of the surface; counted from free C4F6's F bonded to C (the one at 693.71 eV in r²SCAN, 1.35 Å from its heavy neighbour); its sort is unchecked against measurements", "r²SCAN": -0.24, "HSE06": -0.22, "PBEsol": -0.35}, {"member": "hydroxylated monoclinic HfO₂(-111), with 2.3 terminal OH and 2.3 bridging OH per nm²", "note": "1s of F in C4F6, bonded to C, and to Hf of the surface; counted from free C4F6's F bonded to C (the one at 694.79 eV in r²SCAN, 1.31 Å from its heavy neighbour); its sort is unchecked against measurements", "r²SCAN": -1.25, "HSE06": -1.29, "PBEsol": -1.33}], "agreement": {"margin": 0.1, "all methods": {"on_each_member's_sign": {"agree": 3, "disagree": 0}, "on_each_pair's_order": {"agree": 3, "disagree": 0}}, "HSE06 against r²SCAN": {"on_each_member's_sign": {"agree": 3, "disagree": 0}, "on_each_pair's_order": {"agree": 3, "disagree": 0}, "mean_difference": -0.0367, "mean_absolute_difference_as_percent_of_the_mean_size": 3.3, "mean_absolute_difference_in_changes_between_members_as_percent_of_their_mean_size": 3.8}, "PBEsol against r²SCAN": {"on_each_member's_sign": {"agree": 3, "disagree": 0}, "on_each_pair's_order": {"agree": 3, "disagree": 0}, "mean_difference": -0.06, "mean_absolute_difference_as_percent_of_the_mean_size": 4.4, "mean_absolute_difference_in_changes_between_members_as_percent_of_their_mean_size": 4.2}}}, {"quantity": "C 1s binding energy from the clean face's vacuum level, in eV", "methods_and_checks": ["Plane-wave PAW DFT in VASP 6.6.1, as the difference of total energies with and without a core hole, corrected on a surface for the hole's periodic images. Each functional takes the same structure, which r²SCAN+rVV10 in our DFT code relaxed, mostly from a learned potential's proposal. Each element's binding energies are tied to one measured line, so the functionals' agreement on their size shows little, and it's their changes between members that test them. The runs have a frozen core, and on our test molecules r²SCAN's 2p shifts of Al, Si, P and S were on average 6 to 7% larger than all-electron PySCF's, by up to 0.6 eV, and some metals' were off by as large a share or more. A small shift whose initial- and final-state parts nearly cancel can be off by a larger one. A member with unlike atoms of an element gives the sort that its note names. Unless the quantity names an element, that atom can be of another element from one member to the next, as the one that binds comes first. Outside metals each face has its own zero, its vacuum level, so a change of binding energy between faces includes that of their potentials, and spectra wouldn't show it as it stands. Members can differ in their site and coverage, and their own records have the known errors."], "members": [{"member": "bare monoclinic HfO₂(-111)", "note": "1s of C in C4F6, bonded to 2 F and C, and to Hf of the surface; its sort is unchecked against measurements", "r²SCAN": 293.21, "HSE06": 293.43, "PBEsol": 293.19}, {"member": "fluorinated monoclinic HfO₂(-111), with 18.3 F per nm²", "note": "1s of C in C4F6, bonded to 2 C and F; its sort is unchecked against measurements", "r²SCAN": 293.61, "HSE06": 293.76, "PBEsol": 293.5}, {"member": "hydroxylated monoclinic HfO₂(-111), with 2.3 terminal OH and 2.3 bridging OH per nm²", "note": "1s of C in C4F6, bonded to 2 F and C, and to O of the surface; its sort is unchecked against measurements", "r²SCAN": 295.48, "HSE06": 295.75, "PBEsol": 295.32}]}, {"quantity": "shift from free C4F6's C bonded to 2 F and C, in eV", "methods_and_checks": ["Plane-wave PAW DFT in VASP 6.6.1, as the difference of total energies with and without a core hole, corrected on a surface for the hole's periodic images. Each functional takes the same structure, which r²SCAN+rVV10 in our DFT code relaxed, mostly from a learned potential's proposal. Each element's binding energies are tied to one measured line, so the functionals' agreement on their size shows little, and it's their changes between members that test them. The runs have a frozen core, and on our test molecules r²SCAN's 2p shifts of Al, Si, P and S were on average 6 to 7% larger than all-electron PySCF's, by up to 0.6 eV, and some metals' were off by as large a share or more. A small shift whose initial- and final-state parts nearly cancel can be off by a larger one. A member with unlike atoms of an element gives the sort that its note names. Unless the quantity names an element, that atom can be of another element from one member to the next, as the one that binds comes first. Outside metals each face has its own zero, its vacuum level, so a change of binding energy between faces includes that of their potentials, and spectra wouldn't show it as it stands. Members can differ in their site and coverage, and their own records have the known errors."], "members": [{"member": "bare monoclinic HfO₂(-111)", "note": "1s of C in C4F6, bonded to 2 F and C, and to Hf of the surface; counted from free C4F6's C bonded to 2 F and C; its sort is unchecked against measurements", "r²SCAN": -2.89, "HSE06": -2.84, "PBEsol": -2.77}, {"member": "fluorinated monoclinic HfO₂(-111), with 18.3 F per nm²", "note": "1s of C in C4F6, bonded to 2 F and C; counted from free C4F6's C bonded to 2 F and C; its sort is unchecked against measurements", "r²SCAN": -0.46, "HSE06": -0.46, "PBEsol": -0.51}, {"member": "hydroxylated monoclinic HfO₂(-111), with 2.3 terminal OH and 2.3 bridging OH per nm²", "note": "1s of C in C4F6, bonded to 2 F and C, and to O of the surface; counted from free C4F6's C bonded to 2 F and C; its sort is unchecked against measurements", "r²SCAN": -0.62, "HSE06": -0.52, "PBEsol": -0.65}], "agreement": {"margin": 0.1, "all methods": {"on_each_member's_sign": {"agree": 3, "disagree": 0}, "on_each_pair's_order": {"agree": 2, "disagree": 0}}, "HSE06 against r²SCAN": {"on_each_member's_sign": {"agree": 3, "disagree": 0}, "on_each_pair's_order": {"agree": 2, "disagree": 0}, "mean_difference": 0.05, "mean_absolute_difference_as_percent_of_the_mean_size": 3.8, "mean_absolute_difference_in_changes_between_members_as_percent_of_their_mean_size": 4.1}, "PBEsol against r²SCAN": {"on_each_member's_sign": {"agree": 3, "disagree": 0}, "on_each_pair's_order": {"agree": 3, "disagree": 0}, "mean_difference": 0.0133, "mean_absolute_difference_as_percent_of_the_mean_size": 5.0, "mean_absolute_difference_in_changes_between_members_as_percent_of_their_mean_size": 7.0}}}, {"quantity": "shift from free C4F6's C bonded to 2 C and F, in eV", "methods_and_checks": ["Plane-wave PAW DFT in VASP 6.6.1, as the difference of total energies with and without a core hole, corrected on a surface for the hole's periodic images. Each functional takes the same structure, which r²SCAN+rVV10 in our DFT code relaxed, mostly from a learned potential's proposal. Each element's binding energies are tied to one measured line, so the functionals' agreement on their size shows little, and it's their changes between members that test them. The runs have a frozen core, and on our test molecules r²SCAN's 2p shifts of Al, Si, P and S were on average 6 to 7% larger than all-electron PySCF's, by up to 0.6 eV, and some metals' were off by as large a share or more. A small shift whose initial- and final-state parts nearly cancel can be off by a larger one. A member with unlike atoms of an element gives the sort that its note names. Unless the quantity names an element, that atom can be of another element from one member to the next, as the one that binds comes first. Outside metals each face has its own zero, its vacuum level, so a change of binding energy between faces includes that of their potentials, and spectra wouldn't show it as it stands. Members can differ in their site and coverage, and their own records have the known errors."], "members": [{"member": "bare monoclinic HfO₂(-111)", "note": "1s of C in C4F6, bonded to 2 C and F; counted from free C4F6's C bonded to 2 C and F; its sort is unchecked against measurements", "r²SCAN": -1.87, "HSE06": -1.84, "PBEsol": -1.84}, {"member": "fluorinated monoclinic HfO₂(-111), with 18.3 F per nm²", "note": "1s of C in C4F6, bonded to 2 C and F; counted from free C4F6's C bonded to 2 C and F; its sort is unchecked against measurements", "r²SCAN": -0.56, "HSE06": -0.56, "PBEsol": -0.6}, {"member": "hydroxylated monoclinic HfO₂(-111), with 2.3 terminal OH and 2.3 bridging OH per nm²", "note": "1s of C in C4F6, bonded to F and 2 C, and to Hf of the surface; counted from free C4F6's C bonded to 2 C and F; its sort is unchecked against measurements", "r²SCAN": -3.3, "HSE06": -3.3, "PBEsol": -3.18}], "agreement": {"margin": 0.1, "all methods": {"on_each_member's_sign": {"agree": 3, "disagree": 0}, "on_each_pair's_order": {"agree": 3, "disagree": 0}}, "HSE06 against r²SCAN": {"on_each_member's_sign": {"agree": 3, "disagree": 0}, "on_each_pair's_order": {"agree": 3, "disagree": 0}, "mean_difference": 0.01, "mean_absolute_difference_as_percent_of_the_mean_size": 0.5, "mean_absolute_difference_in_changes_between_members_as_percent_of_their_mean_size": 1.1}, "PBEsol against r²SCAN": {"on_each_member's_sign": {"agree": 3, "disagree": 0}, "on_each_pair's_order": {"agree": 3, "disagree": 0}, "mean_difference": 0.0367, "mean_absolute_difference_as_percent_of_the_mean_size": 3.3, "mean_absolute_difference_in_changes_between_members_as_percent_of_their_mean_size": 5.8}}}, {"quantity": "shift from the substrate's own line, of a surface atom that the species has changed, in eV", "methods_and_checks": ["Plane-wave PAW DFT in VASP 6.6.1, as the difference of total energies with and without a core hole, corrected on a surface for the hole's periodic images. Each functional takes the same structure, which r²SCAN+rVV10 in our DFT code relaxed, mostly from a learned potential's proposal. Each element's binding energies are tied to one measured line, so the functionals' agreement on their size shows little, and it's their changes between members that test them. The runs have a frozen core, and on our test molecules r²SCAN's 2p shifts of Al, Si, P and S were on average 6 to 7% larger than all-electron PySCF's, by up to 0.6 eV, and some metals' were off by as large a share or more. A small shift whose initial- and final-state parts nearly cancel can be off by a larger one. A member with unlike atoms of an element gives the sort that its note names. Unless the quantity names an element, that atom can be of another element from one member to the next, as the one that binds comes first. Outside metals each face has its own zero, its vacuum level, so a change of binding energy between faces includes that of their potentials, and spectra wouldn't show it as it stands. Members can differ in their site and coverage, and their own records have the known errors."], "members": [{"member": "bare monoclinic HfO₂(-111)", "note": "4f7/2 of surface Hf bonded to 6 O, and to C of the species; its sort is unchecked against measurements", "r²SCAN": -0.32, "HSE06": -0.31, "PBEsol": -0.32}, {"member": "fluorinated monoclinic HfO₂(-111), with 18.3 F per nm²", "note": "4f7/2 of surface Hf bonded to 3 O and 4 F, and to F of the species; its own record has a doubt; its sort is unchecked against measurements. Its energy was slow to settle, probably as electrons drifted into a level that the hole pulls down, so every functional's value may include some or all of that transfer.", "HSE06": 1.1, "PBEsol": 0.99}, {"member": "hydroxylated monoclinic HfO₂(-111), with 2.3 terminal OH and 2.3 bridging OH per nm²", "note": "4f7/2 of surface Hf bonded to 6 O, and to C of the species; its sort is unchecked against measurements", "r²SCAN": -0.3, "HSE06": -0.29, "PBEsol": -0.29}]}]}